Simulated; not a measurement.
{"formula": "Sc3NiZn", "space_group": "Cmcm", "property": "orbital make-up of the electronic states", "method": {"name": "r²SCAN, with Löwdin's projections of the states", "program": "our DFT code", "known_error": "In our tests on 61 crystals, our DFT code and VASP agreed within 0.05 eV on a centre and 1 point on a share nine times in ten, but another choice of orbitals often changes a share by 10 to 60% of itself, and typically moves a centre by 0.1 eV, or by 0.3 for an early metal's d and 0.7 for a metal's p."}, "notes": ["Our DFT code projects the states on free atoms' orbitals, made orthogonal by Löwdin's method, and our own script averages over energy, so counts and shares are approximate.", "A shell's centre is the mean energy of the middle 80% of its filled states, over all its element's atoms, and its marks are the means around their 10% and 90% points. Its count includes its share of the bonds, so a formally empty shell has one too.", "In our tests against measurement (in arXiv:1505.05245 and arXiv:2007.11150), r²SCAN put the d states of Zn and Cd 1.6 to 3.2 eV too high.", "Energies are from the Fermi level, and states are counted down to −12 eV, or −17 for Sc 3d and Zn 3d. A shell may have gaps between its marks, so its centre is a mean and needn't be a level. Weight in a distant band can pull a mark far out, and the centre too.", "Densities of states are of both spins, and are converged to about 5%, except beside narrow peaks and in dips. Those at the Fermi level are averaged over about 0.1 eV, so beside a steep edge they take in its tail.", "The rest of the states lies in shells that aren't named, such as most elements' outer s, or in no orbital, as between the atoms. Most metals' empty p shells aren't projected on, so their neighbours' counts and shares take in part of that weight.", "The d shell of Sc is wide enough to take in part of the neighbours' states, so its weight in the filled states and at the Fermi level can be too high."], "caution": "The crystal's structure or ground state is in some doubt; see the notes after the results.", "values": {"filled_shells": {"Sc 3d": {"electrons_per_atom": 2.0, "centre_eV": -1.45, "lower_mark_eV": -3.7, "upper_mark_eV": -0.2}, "Ni 3d": {"electrons_per_atom": 8.9, "centre_eV": -1.97, "lower_mark_eV": -2.4, "upper_mark_eV": -1.2}, "Zn 3d": {"electrons_per_atom": 9.9, "centre_eV": -7.4, "lower_mark_eV": -7.5, "upper_mark_eV": -7.4}}, "states_at_the_fermi_level_per_eV_per_atom": 0.7, "mean_states_per_eV_per_atom_in_ranges_from_the_fermi_level": {"−1.5 to 0 eV": 0.79, "−0.3 to 0 eV": 0.91, "0 to 0.3 eV": 0.62, "0 to 1.5 eV": 0.97}, "shares_at_the_fermi_level_percent": {"Sc 3d": 64, "Ni 3d": 13, "the rest": 23}, "states_at_the_fermi_level_per_eV_per_atom_of_its_element": {"Sc 3d": 0.75, "Ni 3d": 0.44, "Zn 3d": 0.015}}, "structure": {"cell": {"a": 4.585, "b": 17.674, "c": 4.59}, "sites": [["Sc", "4c", 0, 0.0667, 0.25], ["Sc", "4c", 0, 0.2497, 0.25], ["Sc", "4c", 0, 0.4322, 0.25], ["Ni", "4c", 0, 0.6603, 0.25], ["Zn", "4c", 0, 0.8425, 0.25]], "relaxed_in": "r²SCAN", "starting_structure": "a calculated one from the Alexandria database"}, "ground_state": {"method": "r²SCAN", "program": "our DFT code", "energy_above_hull_meV_per_atom": 61, "magnetic_order": "antiferromagnetic", "kind_of_order_is_decided_in_this_method": false}, "notes_on_the_results": {"notes": ["Within 1.5 eV of the Fermi level the density of states, per eV and atom and averaged over about 0.1 eV, is highest (1.60) at +0.75 eV. Within 1.5 eV of the Fermi level it is lowest (0.61) at +0.15 eV.", "The remaining notes are on the crystal's structure and ground state.", "The magnetic order is undecided, since the lowest states are too close to rank with confidence. DFT often gives a metal weak moments that the real one lacks, so this one's may not be real."]}, "run_times": {"this_property": ["Our DFT code, r²SCAN single point with density of states (20 atoms, 192 k-points, 784-point k-mesh for the density of states, spin-polarised): 6.1 min on 16 vCPUs (Intel Xeon)."]}}